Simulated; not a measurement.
{"formula": "AgCN", "space_group": "R3m", "property": "phonon spectrum", "method": {"name": "harmonic phonons by finite displacements in r²SCAN+rVV10", "program": "Our DFT code for the forces and phonopy 4.13 for the interpolation, with our own scripts for the force constants and sums", "known_error": "In our tests of r²SCAN, 11 of 136 crystals with a measured structure had an imaginary mode, and in 7 crystals whose lowest mode was at 20i to 73i cm⁻¹, VASP's lay within 9 cm⁻¹ of it."}, "notes": ["The force constants are from frozen waves at 13 distinct wavevectors, on a superlattice that is at least 15 Å across.", "The LO–TO splitting is from Born charges and ε∞ found by perturbation theory in our DFT code with r²SCAN.", "The optical frequencies at Γ are without the shift of the longitudinal modes.", "The zone's boundary is listed only where a wave doubles the cell.", "The dispersion's lines are in the reciprocal axes of the conventional cell, and run from Γ up to the wave that doubles the primitive cell. A point with * is interpolated, which is least sure for the lowest branches, and can make a real mode imaginary. At ζ = 0 the longitudinal modes have their shift for that direction.", "A negative frequency is an imaginary one.", "Wavevectors q are in the reciprocal axes of the conventional cell. After ≡ comes the shortest equivalent one.", "The remaining notes are on the crystal's structure and ground state.", "The gap in r²SCAN+rVV10 is typically 20 to 30% too narrow, by our tests."], "caution": "Some of these results are doubtful; see the notes after them.", "structure": {"cell": {"a": 5.757, "c": 5.248}, "sites": [["Ag", "3a", 0, 0, 0], ["C", "3a", 0, 0, 0.3851], ["N", "3a", 0, 0, 0.6063]], "relaxed_in": "r²SCAN+rVV10", "starting_structure": "a calculated one from the Materials Project"}, "values": {"has_imaginary_modes": true, "most_imaginary_frequency_cm-1": -16, "most_imaginary_at": "q = (0, 1/2, 1) ≡ (1/2, 1/2, 0)", "highest_frequency_cm-1": 2221, "optical_frequencies_at_gamma_cm-1": [119, 119, 286, 286, 508, 2211], "highest_longitudinal_frequency_at_gamma_cm-1": 2221, "frequencies_at_zone_boundary_cm-1": {"q = (0, 1/2, 1) ≡ (1/2, 1/2, 0)": [-16, 36, 53, 151, 197, 285, 287, 512, 2211], "q = (0, 0, 3/2) ≡ (0, 1, 1/2)": [27, 27, 151, 151, 219, 325, 325, 457, 2205], "q = (1/2, 0, 1/2)": [36, 38, 80, 136, 219, 315, 324, 466, 2211]}, "dispersion_cm-1": {"(ζ, 0, 0)": {"ζ = 0": [0, 0, 0, 119, 176, 286, 286, 508, 2211], "ζ = 3/8*": [-8, 26, 44, 134, 186, 284, 286, 510, 2211], "ζ = 3/4": [-13, 41, 51, 167, 193, 285, 286, 512, 2211], "ζ = 9/8*": [-14, 44, 50, 177, 192, 285, 286, 513, 2211], "ζ = 3/2": [-16, 36, 53, 151, 197, 285, 287, 512, 2211]}, "(ζ, ζ, 0)": {"ζ = 0": [0, 0, 0, 119, 176, 286, 286, 508, 2211], "ζ = 1/6*": [-9, 21, 38, 128, 183, 284, 286, 509, 2211], "ζ = 1/4": [-11, 28, 48, 136, 189, 284, 286, 510, 2211], "ζ = 1/3*": [-14, 32, 52, 144, 194, 284, 286, 511, 2211], "ζ = 1/2": [-16, 36, 53, 151, 197, 285, 287, 512, 2211]}, "(0, 0, ζ)": {"ζ = 0": [0, 0, 0, 119, 119, 286, 286, 509, 2221], "ζ = 3/8*": [19, 19, 94, 94, 199, 314, 314, 475, 2216], "ζ = 3/4": [45, 45, 142, 142, 148, 306, 306, 496, 2212], "ζ = 1*": [-14, 47, 47, 186, 186, 286, 286, 513, 2211], "ζ = 9/8*": [44, 44, 71, 183, 183, 293, 293, 506, 2210], "ζ = 3/2": [27, 27, 151, 151, 219, 325, 325, 457, 2205]}}, "density_of_states": {"bin_width_cm-1": 200, "percent_of_modes": [53, 25, 11, 0, 0, 0, 0, 0, 0, 0, 0, 11], "percent_imaginary": 0.4}, "mean_frequency_cm-1": null, "zero_point_energy_meV_per_atom": null, "vibrational_entropy_J_per_K_mol_atoms": null, "isochoric_heat_capacity_J_per_K_mol_atoms": null}, "measured": ["Measured: highest zone-centre phonon 2164 cm⁻¹ (powder, infrared spectroscopy)."], "ground_state": {"method": "r²SCAN+rVV10", "program": "our DFT code", "energy_above_hull_meV_per_atom": 507, "magnetic_order": "none"}, "notes_on_the_results": {"notes": ["There are imaginary modes at 3 of the 13 wavevectors that were calculated. The lowest calculated mode is 16i cm⁻¹ at q = (0, 1/2, 1) ≡ (1/2, 1/2, 0). It has 81% of its kinetic energy on Ag and 10% on N, and moves the atoms mostly along c. So the crystal would probably distort at 0 K, unless zero-point motion prevents it. Heat can make such a structure stable, which harmonic phonons can't show.", "The sums over the modes don't count as values, since they need every mode to be real. With every imaginary mode, which is 0.4% of all, taken as a real one of the same size, the sums over the zone give a mean frequency of 422 cm⁻¹, a zero-point energy of 78.5 meV per atom, and at 298 K an entropy of 33.0 and a heat capacity of 19.9 J/(K·mol of atoms). The lowest gap in the spectrum runs from 219 to 284 cm⁻¹."]}, "run_times": {"this_property": ["Our DFT code, r²SCAN+rVV10 single point, 22 runs: from 9 s (3 atoms, 8×8×8 k-mesh) to 18 s (6 atoms, 256 k-points) on 4 vCPUs (AMD EPYC), summing to 5.7 min.", "Our DFT code, r²SCAN+rVV10 single point, 52 runs (12 atoms, 128 k-points): 7 to 13 s each on 16 vCPUs (AMD EPYC), summing to 8.3 min.", "Our DFT code, r²SCAN DFPT permittivity and Born charges with their ground state (3 atoms, 6×6×6 k-mesh, further k-points of its own for the field's response): 5 s on 4 vCPUs (AMD EPYC).", "phonopy, phonon spectrum and thermal properties from given force constants (3 atoms): 2 s on 4 vCPUs (AMD EPYC).", "phonopy, phonon density of states from given force constants (3 atoms): 2 s on 4 vCPUs (AMD EPYC).", "phonopy, phonon dispersion from given force constants (3 atoms): 2 s on 4 vCPUs (AMD EPYC).", "Together these used 2.6 vCPU-hours."]}}